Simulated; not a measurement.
{"series": "A free film of a compound in the phase polar orthorhombic (Pca2₁) with (100) faces, 8 layers of cations thick, at its crystal's own lattice, with 2 × (H2O taken up) on each face of the cell", "what_changes": "the compound", "about": "These values are gathered from the members' own records, and the series may have further members that aren't given here. A pair of members is compared in the methods that have both. The methods disagree on it if two put it in opposite orders, each by more than any stated margin, and it's otherwise too close to tell if one is within that margin. Signs are counted likewise. A percentage is null where the mean size is within the margin. Agreement between methods doesn't show that they're right.", "quantities": [{"quantity": "the mean surface energy of its two faces, against free H2O at 0 K, in J/m²", "methods_and_checks": ["Single points, in VASP unless another code is named, on r²SCAN+rVV10 structures that the learned potential PET-MAD searched, at 0 K with static nuclei. One-shot HSE06 is HSE06's energy and levels on r²SCAN+rVV10's orbitals, without self-consistency. r²SCAN+rVV10's adsorption energies of water, with no vibrations, against 10 heats measured on oxides' powders: 39% off on average (our mark is 25%), and 10 are too large in size; the changes between them are 59% off (mark 50%), and 26 of 33 go the right way. This missed our marks. r²SCAN+rVV10's adsorption energies of water and ammonia, with no vibrations, against 6 from thermal desorption off single faces of TiO2 and MgO: 24% off on average (our mark is 25%), and 5 are too large in size; the changes between them are 40% off (mark 50%), and 6 of 6 go the right way. This met our marks. r²SCAN+rVV10's surface energies with water, against 7 measured on powders: 62% off on average (our mark is 25%), and 0 are too large in size; the changes between them are 92% off (mark 50%), and 13 of 17 go the right way. This missed our marks. A search with twice the effort, from another seed, found a lower form, by over 0.02 J/m², in 3 of 34 films with an ending or moved ions that keep their phase. The largest gain was 0.09 J/m², or 8% of their mean surface energy. The records give the forms so found, but a film with no such start may have missed as much."], "members": [{"member": "HfO2", "r²SCAN+rVV10": -0.05, "r²SCAN": -0.101, "PBEsol": -0.175, "LDA": -0.479, "one-shot HSE06": 0.024, "HSE06": 0.019}, {"member": "ZrO2", "r²SCAN+rVV10": -0.089, "r²SCAN": -0.133, "PBEsol": -0.192, "LDA": -0.478, "one-shot HSE06": -0.009, "HSE06": -0.014}, {"member": "Hf0.5Zr0.5O2", "r²SCAN+rVV10": -0.068, "r²SCAN": -0.116, "PBEsol": -0.183, "LDA": -0.478, "one-shot HSE06": 0.008, "HSE06": 0.003}], "agreement": {"margin": 0.02, "all methods": {"on_each_member's_sign": {"agree": 0, "disagree": 1, "too_close_to_tell": 2}, "on_each_pair's_order": {"agree": 0, "disagree": 0, "too_close_to_tell": 3}}, "r²SCAN against r²SCAN+rVV10": {"on_each_member's_sign": {"agree": 3, "disagree": 0}, "on_each_pair's_order": {"agree": 1, "disagree": 0, "too_close_to_tell": 2}, "mean_difference": -0.0477, "mean_absolute_difference_as_percent_of_the_mean_size": 69.1, "mean_absolute_difference_in_changes_between_members_as_percent_of_their_mean_size": 17.9}, "PBEsol against r²SCAN+rVV10": {"on_each_member's_sign": {"agree": 3, "disagree": 0}, "on_each_pair's_order": {"agree": 0, "disagree": 0, "too_close_to_tell": 3}, "mean_difference": -0.114, "mean_absolute_difference_as_percent_of_the_mean_size": 165.7, "mean_absolute_difference_in_changes_between_members_as_percent_of_their_mean_size": 56.4}, "LDA against r²SCAN+rVV10": {"on_each_member's_sign": {"agree": 3, "disagree": 0}, "on_each_pair's_order": {"agree": 0, "disagree": 0, "too_close_to_tell": 3}, "mean_difference": -0.409, "mean_absolute_difference_as_percent_of_the_mean_size": 593.2, "mean_absolute_difference_in_changes_between_members_as_percent_of_their_mean_size": 102.6}, "one-shot HSE06 against r²SCAN+rVV10": {"on_each_member's_sign": {"agree": 0, "disagree": 1, "too_close_to_tell": 2}, "on_each_pair's_order": {"agree": 1, "disagree": 0, "too_close_to_tell": 2}, "mean_difference": 0.0767, "mean_absolute_difference_as_percent_of_the_mean_size": 111.1, "mean_absolute_difference_in_changes_between_members_as_percent_of_their_mean_size": 15.4}, "HSE06 against r²SCAN+rVV10": {"on_each_member's_sign": {"agree": 0, "disagree": 0, "too_close_to_tell": 3}, "on_each_pair's_order": {"agree": 1, "disagree": 0, "too_close_to_tell": 2}, "mean_difference": 0.0717, "mean_absolute_difference_as_percent_of_the_mean_size": 103.9, "mean_absolute_difference_in_changes_between_members_as_percent_of_their_mean_size": 15.4}}}, {"quantity": "the film's energy over the compound's usual crystal, against free H2O at 0 K, in meV per cation", "methods_and_checks": ["Single points, in VASP unless another code is named, on r²SCAN+rVV10 structures that the learned potential PET-MAD searched, at 0 K with static nuclei. One-shot HSE06 is HSE06's energy and levels on r²SCAN+rVV10's orbitals, without self-consistency. r²SCAN+rVV10's adsorption energies of water, with no vibrations, against 10 heats measured on oxides' powders: 39% off on average (our mark is 25%), and 10 are too large in size; the changes between them are 59% off (mark 50%), and 26 of 33 go the right way. This missed our marks. r²SCAN+rVV10's adsorption energies of water and ammonia, with no vibrations, against 6 from thermal desorption off single faces of TiO2 and MgO: 24% off on average (our mark is 25%), and 5 are too large in size; the changes between them are 40% off (mark 50%), and 6 of 6 go the right way. This met our marks. r²SCAN+rVV10's surface energies with water, against 7 measured on powders: 62% off on average (our mark is 25%), and 0 are too large in size; the changes between them are 92% off (mark 50%), and 13 of 17 go the right way. This missed our marks. A search with twice the effort, from another seed, found a lower form, by over 0.02 J/m², in 3 of 34 films with an ending or moved ions that keep their phase. The largest gain was 0.09 J/m², or 8% of their mean surface energy. The records give the forms so found, but a film with no such start may have missed as much."], "members": [{"member": "HfO2", "r²SCAN+rVV10": 34.9, "r²SCAN": 41.7, "PBEsol": 25.5, "LDA": -45.9, "one-shot HSE06": 76.7, "HSE06": 76.1}, {"member": "ZrO2", "r²SCAN+rVV10": 16.9, "r²SCAN": 23.3, "PBEsol": 13.7, "LDA": -55.9, "one-shot HSE06": 60.5, "HSE06": 59.9}, {"member": "Hf0.5Zr0.5O2", "r²SCAN+rVV10": 25.1, "r²SCAN": 31.6, "PBEsol": 18.8, "LDA": -51.7, "one-shot HSE06": 67.7, "HSE06": 67.1}], "agreement": {"margin": 3.0, "all methods": {"on_each_member's_sign": {"agree": 0, "disagree": 3}, "on_each_pair's_order": {"agree": 3, "disagree": 0}}, "r²SCAN against r²SCAN+rVV10": {"on_each_member's_sign": {"agree": 3, "disagree": 0}, "on_each_pair's_order": {"agree": 3, "disagree": 0}, "mean_difference": 6.57, "mean_absolute_difference_as_percent_of_the_mean_size": 25.6, "mean_absolute_difference_in_changes_between_members_as_percent_of_their_mean_size": 2.2}, "PBEsol against r²SCAN+rVV10": {"on_each_member's_sign": {"agree": 3, "disagree": 0}, "on_each_pair's_order": {"agree": 3, "disagree": 0}, "mean_difference": -6.3, "mean_absolute_difference_as_percent_of_the_mean_size": 24.6, "mean_absolute_difference_in_changes_between_members_as_percent_of_their_mean_size": 34.4}, "LDA against r²SCAN+rVV10": {"on_each_member's_sign": {"agree": 0, "disagree": 3}, "on_each_pair's_order": {"agree": 3, "disagree": 0}, "mean_difference": -76.8, "mean_absolute_difference_as_percent_of_the_mean_size": 299.6, "mean_absolute_difference_in_changes_between_members_as_percent_of_their_mean_size": 44.4}, "one-shot HSE06 against r²SCAN+rVV10": {"on_each_member's_sign": {"agree": 3, "disagree": 0}, "on_each_pair's_order": {"agree": 3, "disagree": 0}, "mean_difference": 42.7, "mean_absolute_difference_as_percent_of_the_mean_size": 166.4, "mean_absolute_difference_in_changes_between_members_as_percent_of_their_mean_size": 10.0}, "HSE06 against r²SCAN+rVV10": {"on_each_member's_sign": {"agree": 3, "disagree": 0}, "on_each_pair's_order": {"agree": 3, "disagree": 0}, "mean_difference": 42.1, "mean_absolute_difference_as_percent_of_the_mean_size": 164.1, "mean_absolute_difference_in_changes_between_members_as_percent_of_their_mean_size": 10.0}}}, {"quantity": "the film's gap, in eV", "methods_and_checks": ["Single points, in VASP unless another code is named, on r²SCAN+rVV10 structures that the learned potential PET-MAD searched, at 0 K with static nuclei. One-shot HSE06 is HSE06's energy and levels on r²SCAN+rVV10's orbitals, without self-consistency. The crystals' ionisation energies in HSE06, one-shot or self-consistent, against 9 from photoemission on oxides and GaN: 7% off on average (our mark is 10%), and 3 are too large in size; the changes between them are 71% off (mark 50%), and 24 of 27 go the right way. This missed our marks. A search with twice the effort, from another seed, found a lower form, by over 0.02 J/m², in 3 of 34 films with an ending or moved ions that keep their phase. The largest gain was 0.09 J/m², or 8% of their mean surface energy. The records give the forms so found, but a film with no such start may have missed as much. With hydrogen on the faces, the levels depend on which of several nearly tied arrangements is lowest. In 33 of our first 94 watered films with several forms, those within 0.1 eV of each other differed by over 0.5 eV in the vacuum's step, and by up to 1.9 eV, or 30% of an ionisation energy. One-shot gaps are wider than self-consistent ones by 10% in TiO2, 32% in CeO2, and within 5% of them in our other compounds that had both."], "members": [{"member": "HfO2", "r²SCAN+rVV10": 5.05, "one-shot HSE06": 6.3, "HSE06": 6.21}, {"member": "ZrO2", "r²SCAN+rVV10": 4.49, "one-shot HSE06": 5.72, "HSE06": 5.62}, {"member": "Hf0.5Zr0.5O2", "r²SCAN+rVV10": 4.44, "one-shot HSE06": 5.68, "HSE06": 5.57}], "agreement": {"margin": 0.05, "all methods": {"on_each_member's_sign": {"agree": 3, "disagree": 0}, "on_each_pair's_order": {"agree": 2, "disagree": 0, "too_close_to_tell": 1}}, "one-shot HSE06 against r²SCAN+rVV10": {"on_each_member's_sign": {"agree": 3, "disagree": 0}, "on_each_pair's_order": {"agree": 2, "disagree": 0, "too_close_to_tell": 1}, "mean_difference": 1.24, "mean_absolute_difference_as_percent_of_the_mean_size": 26.6, "mean_absolute_difference_in_changes_between_members_as_percent_of_their_mean_size": 3.3}, "HSE06 against r²SCAN+rVV10": {"on_each_member's_sign": {"agree": 3, "disagree": 0}, "on_each_pair's_order": {"agree": 2, "disagree": 0, "too_close_to_tell": 1}, "mean_difference": 1.14, "mean_absolute_difference_as_percent_of_the_mean_size": 24.5, "mean_absolute_difference_in_changes_between_members_as_percent_of_their_mean_size": 4.9}}}, {"quantity": "the crystal's ionisation energy through the film's faces, as their mean, in eV", "methods_and_checks": ["Single points, in VASP unless another code is named, on r²SCAN+rVV10 structures that the learned potential PET-MAD searched, at 0 K with static nuclei. One-shot HSE06 is HSE06's energy and levels on r²SCAN+rVV10's orbitals, without self-consistency. The crystals' ionisation energies in HSE06, one-shot or self-consistent, against 9 from photoemission on oxides and GaN: 7% off on average (our mark is 10%), and 3 are too large in size; the changes between them are 71% off (mark 50%), and 24 of 27 go the right way. This missed our marks. A search with twice the effort, from another seed, found a lower form, by over 0.02 J/m², in 3 of 34 films with an ending or moved ions that keep their phase. The largest gain was 0.09 J/m², or 8% of their mean surface energy. The records give the forms so found, but a film with no such start may have missed as much. With hydrogen on the faces, the levels depend on which of several nearly tied arrangements is lowest. In 33 of our first 94 watered films with several forms, those within 0.1 eV of each other differed by over 0.5 eV in the vacuum's step, and by up to 1.9 eV, or 30% of an ionisation energy. One-shot gaps are wider than self-consistent ones by 10% in TiO2, 32% in CeO2, and within 5% of them in our other compounds that had both."], "members": [{"member": "HfO2", "r²SCAN+rVV10": 6.25, "one-shot HSE06": 7.0, "HSE06": 6.98}, {"member": "ZrO2", "r²SCAN+rVV10": 6.3, "one-shot HSE06": 7.04, "HSE06": 7.04}, {"member": "Hf0.5Zr0.5O2", "r²SCAN+rVV10": 6.25, "one-shot HSE06": 7.0, "HSE06": 6.98}], "agreement": {"margin": 0.05, "all methods": {"on_each_member's_sign": {"agree": 3, "disagree": 0}, "on_each_pair's_order": {"agree": 0, "disagree": 0, "too_close_to_tell": 3}}, "one-shot HSE06 against r²SCAN+rVV10": {"on_each_member's_sign": {"agree": 3, "disagree": 0}, "on_each_pair's_order": {"agree": 0, "disagree": 0, "too_close_to_tell": 3}, "mean_difference": 0.747, "mean_absolute_difference_as_percent_of_the_mean_size": 11.9, "mean_absolute_difference_in_changes_between_members_as_percent_of_their_mean_size": null}, "HSE06 against r²SCAN+rVV10": {"on_each_member's_sign": {"agree": 3, "disagree": 0}, "on_each_pair's_order": {"agree": 0, "disagree": 0, "too_close_to_tell": 3}, "mean_difference": 0.733, "mean_absolute_difference_as_percent_of_the_mean_size": 11.7, "mean_absolute_difference_in_changes_between_members_as_percent_of_their_mean_size": null}}}, {"quantity": "the energy of the change from the bare film, against free H2O at 0 K, in eV for each (H2O taken up)", "methods_and_checks": ["Single points, in VASP unless another code is named, on r²SCAN+rVV10 structures that the learned potential PET-MAD searched, at 0 K with static nuclei. One-shot HSE06 is HSE06's energy and levels on r²SCAN+rVV10's orbitals, without self-consistency. r²SCAN+rVV10's adsorption energies of water, with no vibrations, against 10 heats measured on oxides' powders: 39% off on average (our mark is 25%), and 10 are too large in size; the changes between them are 59% off (mark 50%), and 26 of 33 go the right way. This missed our marks. r²SCAN+rVV10's adsorption energies of water and ammonia, with no vibrations, against 6 from thermal desorption off single faces of TiO2 and MgO: 24% off on average (our mark is 25%), and 5 are too large in size; the changes between them are 40% off (mark 50%), and 6 of 6 go the right way. This met our marks. r²SCAN+rVV10's surface energies with water, against 7 measured on powders: 62% off on average (our mark is 25%), and 0 are too large in size; the changes between them are 92% off (mark 50%), and 13 of 17 go the right way. This missed our marks. A search with twice the effort, from another seed, found a lower form, by over 0.02 J/m², in 3 of 34 films with an ending or moved ions that keep their phase. The largest gain was 0.09 J/m², or 8% of their mean surface energy. The records give the forms so found, but a film with no such start may have missed as much."], "members": [{"member": "HfO2", "r²SCAN+rVV10": -1.611, "r²SCAN": -1.427, "PBEsol": -1.429, "LDA": -1.888, "one-shot HSE06": -1.194, "HSE06": -1.194}, {"member": "ZrO2", "r²SCAN+rVV10": -1.497, "r²SCAN": -1.321, "PBEsol": -1.33, "LDA": -1.786, "one-shot HSE06": -1.115, "HSE06": -1.119}, {"member": "Hf0.5Zr0.5O2", "r²SCAN+rVV10": -1.552, "r²SCAN": -1.373, "PBEsol": -1.379, "LDA": -1.835, "one-shot HSE06": -1.154, "HSE06": -1.156}], "agreement": {"margin": 0.03, "all methods": {"on_each_member's_sign": {"agree": 3, "disagree": 0}, "on_each_pair's_order": {"agree": 3, "disagree": 0}}, "r²SCAN against r²SCAN+rVV10": {"on_each_member's_sign": {"agree": 3, "disagree": 0}, "on_each_pair's_order": {"agree": 3, "disagree": 0}, "mean_difference": 0.18, "mean_absolute_difference_as_percent_of_the_mean_size": 11.6, "mean_absolute_difference_in_changes_between_members_as_percent_of_their_mean_size": 7.0}, "PBEsol against r²SCAN+rVV10": {"on_each_member's_sign": {"agree": 3, "disagree": 0}, "on_each_pair's_order": {"agree": 3, "disagree": 0}, "mean_difference": 0.174, "mean_absolute_difference_as_percent_of_the_mean_size": 11.2, "mean_absolute_difference_in_changes_between_members_as_percent_of_their_mean_size": 13.2}, "LDA against r²SCAN+rVV10": {"on_each_member's_sign": {"agree": 3, "disagree": 0}, "on_each_pair's_order": {"agree": 3, "disagree": 0}, "mean_difference": -0.283, "mean_absolute_difference_as_percent_of_the_mean_size": 18.2, "mean_absolute_difference_in_changes_between_members_as_percent_of_their_mean_size": 10.5}, "one-shot HSE06 against r²SCAN+rVV10": {"on_each_member's_sign": {"agree": 3, "disagree": 0}, "on_each_pair's_order": {"agree": 3, "disagree": 0}, "mean_difference": 0.399, "mean_absolute_difference_as_percent_of_the_mean_size": 25.7, "mean_absolute_difference_in_changes_between_members_as_percent_of_their_mean_size": 30.7}, "HSE06 against r²SCAN+rVV10": {"on_each_member's_sign": {"agree": 3, "disagree": 0}, "on_each_pair's_order": {"agree": 3, "disagree": 0}, "mean_difference": 0.397, "mean_absolute_difference_as_percent_of_the_mean_size": 25.6, "mean_absolute_difference_in_changes_between_members_as_percent_of_their_mean_size": 34.2}}}, {"quantity": "the mean surface stress, in N/m", "methods_and_checks": ["Single points, in VASP unless another code is named, on r²SCAN+rVV10 structures that the learned potential PET-MAD searched, at 0 K with static nuclei. One-shot HSE06 is HSE06's energy and levels on r²SCAN+rVV10's orbitals, without self-consistency. It hasn't been checked against measurements. A search with twice the effort, from another seed, found a lower form, by over 0.02 J/m², in 3 of 34 films with an ending or moved ions that keep their phase. The largest gain was 0.09 J/m², or 8% of their mean surface energy. The records give the forms so found, but a film with no such start may have missed as much."], "members": [{"member": "HfO2", "r²SCAN+rVV10": -0.36}, {"member": "ZrO2", "r²SCAN+rVV10": -0.37}, {"member": "Hf0.5Zr0.5O2", "r²SCAN+rVV10": -0.37}]}, {"quantity": "the polar shift in the film's middle, as a percentage of the crystal's", "methods_and_checks": ["Single points, in VASP unless another code is named, on r²SCAN+rVV10 structures that the learned potential PET-MAD searched, at 0 K with static nuclei. One-shot HSE06 is HSE06's energy and levels on r²SCAN+rVV10's orbitals, without self-consistency. It hasn't been checked against measurements. A search with twice the effort, from another seed, found a lower form, by over 0.02 J/m², in 3 of 34 films with an ending or moved ions that keep their phase. The largest gain was 0.09 J/m², or 8% of their mean surface energy. The records give the forms so found, but a film with no such start may have missed as much. With hydrogen on the faces, the levels depend on which of several nearly tied arrangements is lowest. In 33 of our first 94 watered films with several forms, those within 0.1 eV of each other differed by over 0.5 eV in the vacuum's step, and by up to 1.9 eV, or 30% of an ionisation energy."], "members": [{"member": "HfO2", "r²SCAN+rVV10": 99.0}, {"member": "ZrO2", "r²SCAN+rVV10": 98.0}, {"member": "Hf0.5Zr0.5O2", "r²SCAN+rVV10": 98.0}]}]}